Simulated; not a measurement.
{"formula": "Y6Ir5", "space_group": "Immm", "property": "electric field gradients and quadrupole couplings", "method": {"name": "r²SCAN", "program": "dft", "known_error": "These runs use's own PAW data, which differ from the ground state's."}, "notes": ["The gradients are for atoms at rest. Vzz is the tensor's principal value of largest size. A coupling is the size of eQVzz/h, for the isotope's tabulated quadrupole moment Q (Stone, IAEA, INDC(NDS)-0833, 2021). A site's number counts its element's sites in the structure's order.", "Spin–orbit coupling is left out, which can move the gradients at and beside Ir. In our tests it moved some heavy elements' by next to nothing, and Bi's in Bi₂Se₃ by over half."], "caution": "Some of these results are doubtful; see the notes after them.", "values": {"sites": {"Y1": {"Vzz_1e21_V_per_m2": -7.55, "asymmetry": 0.85}, "Y2": {"Vzz_1e21_V_per_m2": 5.82, "asymmetry": 0.4}, "Ir1": {"Vzz_1e21_V_per_m2": 3.94, "asymmetry": 0.19, "Vzz_axis": "along b", "isotope": "191Ir", "quadrupole_coupling_size_MHz": 77.8, "highest_NQR_line_MHz": 39.1}, "Ir2": {"Vzz_1e21_V_per_m2": -1.73, "asymmetry": 0.79, "Vzz_axis": "along b", "isotope": "191Ir", "quadrupole_coupling_size_MHz": 34.1, "highest_NQR_line_MHz": 18.7}, "Ir3": {"Vzz_1e21_V_per_m2": 2.78, "asymmetry": 0.91, "Vzz_axis": "along a", "isotope": "191Ir", "quadrupole_coupling_size_MHz": 54.8, "highest_NQR_line_MHz": 30.9}}}, "structure": {"cell": {"a": 4.845, "b": 6.708, "c": 14.576}, "sites": [["Y", "4g", 0, 0.2521, 0], ["Y", "8l", 0, 0.248, 0.3341], ["Ir", "2b", 0, 0.5, 0.5], ["Ir", "4i", 0, 0, 0.1658], ["Ir", "4j", 0.5, 0, 0.3319]], "relaxed_in": "r²SCAN", "starting_structure": "a calculated one from the Alexandria database"}, "ground_state": {"method": "r²SCAN", "program": "dft", "energy_above_hull_meV_per_atom": 11, "magnetic_order": "none"}, "notes_on_the_results": {"notes": ["At Ir1, a coarser mesh of k-points changes the gradient by 16%.", "At Ir3, a coarser mesh of k-points changes the gradient by 7%.", "By Löwdin's projections in the DFT code, Ir1's d orbitals hold 8.18 electrons, and dxy + dx²−y² − (dxz + dyz)/2 − dz² is −0.08, with z along the axis of Vzz; Ir2's d orbitals hold 8.15 electrons, and dxy + dx²−y² − (dxz + dyz)/2 − dz² is +0.04, with z along the axis of Vzz; Ir3's d orbitals hold 8.15 electrons, and dxy + dx²−y² − (dxz + dyz)/2 − dz² is −0.04, with z along the axis of Vzz. These counts move charge from anions to cations, so they compare only between sites with like neighbours, and to about 0.03 electron. A positive imbalance makes Vzz more positive, but uneven p orbitals, which aren't counted, often outweigh it.", "The gradient at Ir1, Ir2 and Ir3 is less sure than the known error says.", "At Y1 and Y2, a coarser mesh of k-points may change the gradient by up to a quarter, or by 0.04 × 10²¹ V/m² where it is small.", "Where the asymmetry is near 1, Vzz's sign and axis say little."]}, "run_times": {"this_property": ["r²SCAN single point with electric field gradients (11 atoms, 960 k-points): 1.7 min on 4 vCPUs (Intel Xeon).", "r²SCAN single point with electric field gradients on a coarser k-mesh as a check (11 atoms, 432 k-points): 70 s on 4 vCPUs (Intel Xeon).", "r²SCAN single point (11 atoms, 432 k-points): 14 s on 16 vCPUs (AMD EPYC).", "Together these used 15 vCPU-minutes."]}}